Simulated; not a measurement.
{"series": "On MgF₂(110), one Mg atom takes 2 of an anionic ligand in exchange for the surface's halide", "what_changes": "the ligand", "about": "These values are gathered from the members' own records, and the series may have further members that aren't given here. A pair of members is compared in the methods that have both. The methods disagree on it if two put it in opposite orders, each by more than any stated margin, and it's otherwise too close to tell if one is within that margin. Signs are counted likewise. A percentage is null where the mean size is within the margin. Agreement between methods doesn't show that they're right.", "quantities": [{"quantity": "the energy to take up the last ligand from its acid, in eV", "methods_and_checks": ["A model of a step in thermal atomic layer etching. Materials and reagents are varied systematically, so this pair needn't be a known or workable etch. Each value is the energy of its equation's right side less the left, so a large positive one is a very unfavourable step. What isn't in square brackets is a gas. Each gas is the one written molecule, though some would condense or form dimers, as those of Al and Ga do strongly. Plane-wave PAW DFT, with no zero-point terms. Learned potentials proposed the structures, r²SCAN+rVV10 converged them, and any other method is a single point on those. RPBE has no dispersion term, so can put a state that dispersion binds, as it does a large adsorbed molecule, far too high. This sort missed our check against the temperatures at which chlorosilanes and TiCl₄ begin to etch fluoride powders, which tests only an order. Over 17 cases, the energy of an atom's whole removal from one flat face in r²SCAN+rVV10 put 28 of 38 like pairs (74%) in the measured order, where the mark was 75% and chance gives 50%. Those cases rest on seven slabs, and no other ligand or sort of surface was tested. With two or more ligands on the atom, one search alone can miss a far lower form. "], "members": [{"member": "Br", "note": "No reliable value was found."}, {"member": "CF₃COO", "note": "[Mg with 1 CF₃COO] + CF₃COOH → [Mg with 2 CF₃COO] + HF. By a learned potential, the surface with 2 CF₃COO on its Mg atom and 2 F fewer is metastable by about 0.7 eV.", "r²SCAN+rVV10": 0.21, "HSE06-D3(BJ)": 0.2, "rev-vdW-DF2": 0.25, "RPBE": 0.59, "ωB97M-V": 0.15}, {"member": "CH₃", "note": "[Mg with 1 CH₃] + CH₄ → [Mg with 2 CH₃] + HF. With 2 CH₃, a form with a ligand on a neighbouring atom may lie lower. By DFT, the surface with 1 CH₃ on its Mg atom and 1 F fewer is metastable by about 0.5 eV.", "r²SCAN+rVV10": 3.64, "HSE06-D3(BJ)": 3.52, "rev-vdW-DF2": 3.57, "RPBE": 3.76, "ωB97M-V": 3.54}, {"member": "CH₃COO", "note": "[Mg with 1 CH₃COO] + CH₃COOH → [Mg with 2 CH₃COO] + HF. By a learned potential, the surface with 2 CH₃COO on its Mg atom and 2 F fewer is metastable by about 0.5 eV.", "r²SCAN+rVV10": 0.1, "HSE06-D3(BJ)": 0.12, "rev-vdW-DF2": 0.23, "RPBE": 0.94, "ωB97M-V": 0.04}, {"member": "Cl", "note": "No reliable value was found."}, {"member": "C₂H₅", "note": "[Mg with 1 C₂H₅] + C₂H₆ → [Mg with 2 C₂H₅] + HF. With 2 C₂H₅, a form with a ligand on a neighbouring atom may lie lower.", "r²SCAN+rVV10": 3.85, "HSE06-D3(BJ)": 3.69, "rev-vdW-DF2": 3.8, "RPBE": 4.19, "ωB97M-V": 3.78}, {"member": "H", "note": "[Mg with 1 H] + H₂ → [Mg with 2 H] + HF. By a learned potential, the surface with 2 H on its Mg atom and 2 F fewer is metastable by about 0.3 eV.", "r²SCAN+rVV10": 2.63, "HSE06-D3(BJ)": 2.38, "rev-vdW-DF2": 2.48, "RPBE": 2.23, "ωB97M-V": 2.51}, {"member": "HCOO", "note": "[Mg with 1 HCOO] + HCOOH → [Mg with 2 HCOO] + HF. By a learned potential, the surface with 2 HCOO on its Mg atom and 2 F fewer is metastable by about 0.5 eV.", "r²SCAN+rVV10": 0.2, "HSE06-D3(BJ)": 0.22, "rev-vdW-DF2": 0.33, "RPBE": 0.84, "ωB97M-V": 0.15}, {"member": "I", "note": "[Mg with 1 I] + HI → [Mg with 2 I] + HF. With 2 I, a ligand is mainly bonded to a neighbouring Mg atom. By a learned potential, the surface with 2 I on its Mg atom and 2 F fewer is metastable by about 0.8 eV.", "r²SCAN+rVV10": 1.27, "HSE06-D3(BJ)": 0.94, "rev-vdW-DF2": 1.37, "RPBE": 1.66, "ωB97M-V": 1.19}, {"member": "Me₂amd", "note": "[Mg with 1 Me₂amd] + H(Me₂amd) → [Mg with 2 Me₂amd] + HF. Me₂amd is N,N'-dimethylacetamidinate. By a learned potential, the surface with 2 Me₂amd on its Mg atom and 2 F fewer is metastable by about 1.4 eV. Its own record lists a doubt.", "r²SCAN+rVV10": 1.82, "HSE06-D3(BJ)": 1.81, "rev-vdW-DF2": 1.85, "RPBE": 2.98, "ωB97M-V": 1.72}, {"member": "NH₂", "note": "[Mg with 1 NH₂] + NH₃ → [Mg with 2 NH₂] + HF. By a learned potential, the surface with 1 NH₂ on its Mg atom and 1 F fewer is metastable by about 0.3 eV.", "r²SCAN+rVV10": 1.83, "HSE06-D3(BJ)": 1.72, "rev-vdW-DF2": 1.81, "RPBE": 2.0, "ωB97M-V": 1.78}, {"member": "NMe₂", "note": "[Mg with 1 NMe₂] + HNMe₂ → [Mg with 2 NMe₂] + HF. With 2 NMe₂, the Mg atom has moved 3.4 Å from its site, and is already partly removed. NMe₂ is dimethylamide. By a learned potential, the surface with 2 NMe₂ on its Mg atom and 2 F fewer is metastable by about 0.8 eV.", "r²SCAN+rVV10": 2.63, "HSE06-D3(BJ)": 2.43, "rev-vdW-DF2": 2.44, "RPBE": 2.62, "ωB97M-V": 2.54}, {"member": "OCH₃", "note": "[Mg with 1 OCH₃] + CH₃OH → [Mg with 2 OCH₃] + HF.", "r²SCAN+rVV10": 0.7, "HSE06-D3(BJ)": 0.64, "rev-vdW-DF2": 0.68, "RPBE": 1.04, "ωB97M-V": 0.66}, {"member": "OH", "note": "[Mg with 1 OH] + H₂O → [Mg with 2 OH] + HF.", "r²SCAN+rVV10": 0.61, "HSE06-D3(BJ)": 0.56, "rev-vdW-DF2": 0.59, "RPBE": 0.69, "ωB97M-V": 0.57}, {"member": "OiPr", "note": "[Mg with 1 OiPr] + iPrOH → [Mg with 2 OiPr] + HF. OiPr is isopropoxide. By a learned potential, the surface with 2 OiPr on its Mg atom and 2 F fewer is metastable by about 0.8 eV.", "r²SCAN+rVV10": 1.23, "HSE06-D3(BJ)": 1.14, "rev-vdW-DF2": 1.22, "RPBE": 1.91, "ωB97M-V": 1.16}, {"member": "SCH₃", "note": "[Mg with 1 SCH₃] + CH₃SH → [Mg with 2 SCH₃] + HF. By a learned potential, the surface with 2 SCH₃ on its Mg atom and 2 F fewer is metastable by about 0.2 eV.", "r²SCAN+rVV10": 1.47, "HSE06-D3(BJ)": 1.19, "rev-vdW-DF2": 1.53, "RPBE": 1.98, "ωB97M-V": 1.44}, {"member": "acac", "note": "[Mg with 1 acac] + Hacac → [Mg with 2 acac] + HF. acac is acetylacetonate. By a learned potential, the surface with 2 acac on its Mg atom and 2 F fewer is metastable by about 1.1 eV.", "r²SCAN+rVV10": 0.22, "HSE06-D3(BJ)": 0.22, "rev-vdW-DF2": 0.3, "RPBE": 1.34, "ωB97M-V": 0.08}, {"member": "acnac", "note": "No reliable value was found."}, {"member": "dmae", "note": "[Mg with 1 dmae] + Hdmae → [Mg with 2 dmae] + HF. dmae is 2-dimethylaminoethoxide. By a learned potential, the surface with 2 dmae on its Mg atom and 2 F fewer is metastable by about 0.7 eV.", "r²SCAN+rVV10": 0.16, "HSE06-D3(BJ)": 0.12, "rev-vdW-DF2": 0.32, "RPBE": 1.6, "ωB97M-V": 0.07}, {"member": "hfac", "note": "[Mg with 1 hfac] + Hhfac → [Mg with 2 hfac] + HF. hfac is hexafluoroacetylacetonate. By a learned potential, the surface with 2 hfac on its Mg atom and 2 F fewer is metastable by about 1.1 eV.", "r²SCAN+rVV10": 0.47, "HSE06-D3(BJ)": 0.62, "rev-vdW-DF2": 0.72, "RPBE": 1.94, "ωB97M-V": 0.45}, {"member": "tfac", "note": "No reliable value was found."}], "agreement": {"margin": 0.03, "all methods but RPBE": {"on_each_member's_sign": {"agree": 17, "disagree": 0}, "on_each_pair's_order": {"agree": 123, "disagree": 7, "too_close_to_tell": 6}}, "all methods": {"on_each_member's_sign": {"agree": 17, "disagree": 0}, "on_each_pair's_order": {"agree": 111, "disagree": 21, "too_close_to_tell": 4}}, "HSE06-D3(BJ) against r²SCAN+rVV10": {"on_each_member's_sign": {"agree": 17, "disagree": 0}, "on_each_pair's_order": {"agree": 127, "disagree": 2, "too_close_to_tell": 7}, "mean_difference": -0.0894, "mean_absolute_difference_as_percent_of_the_mean_size": 8.2, "mean_absolute_difference_in_changes_between_members_as_percent_of_their_mean_size": 10.3}, "rev-vdW-DF2 against r²SCAN+rVV10": {"on_each_member's_sign": {"agree": 17, "disagree": 0}, "on_each_pair's_order": {"agree": 125, "disagree": 3, "too_close_to_tell": 8}, "mean_difference": 0.0265, "mean_absolute_difference_as_percent_of_the_mean_size": 6.6, "mean_absolute_difference_in_changes_between_members_as_percent_of_their_mean_size": 9.4}, "ωB97M-V against r²SCAN+rVV10": {"on_each_member's_sign": {"agree": 17, "disagree": 0}, "on_each_pair's_order": {"agree": 128, "disagree": 0, "too_close_to_tell": 8}, "mean_difference": -0.0712, "mean_absolute_difference_as_percent_of_the_mean_size": 5.3, "mean_absolute_difference_in_changes_between_members_as_percent_of_their_mean_size": 2.7}, "RPBE against r²SCAN+rVV10": {"on_each_member's_sign": {"agree": 17, "disagree": 0}, "on_each_pair's_order": {"agree": 112, "disagree": 17, "too_close_to_tell": 7}, "mean_difference": 0.545, "mean_absolute_difference_as_percent_of_the_mean_size": 43.8, "mean_absolute_difference_in_changes_between_members_as_percent_of_their_mean_size": 43.7}}}, {"quantity": "the energy for the atom to leave with its ligands, in eV", "methods_and_checks": ["A model of a step in thermal atomic layer etching. Materials and reagents are varied systematically, so this pair needn't be a known or workable etch. Each value is the energy of its equation's right side less the left, so a large positive one is a very unfavourable step. What isn't in square brackets is a gas. Each gas is the one written molecule, though some would condense or form dimers, as those of Al and Ga do strongly. Plane-wave PAW DFT, with no zero-point terms. Learned potentials proposed the structures, r²SCAN+rVV10 converged them, and any other method is a single point on those. RPBE has no dispersion term, so can put a state that dispersion binds, as it does a large adsorbed molecule, far too high. This sort missed our check against the temperatures at which chlorosilanes and TiCl₄ begin to etch fluoride powders, which tests only an order. Over 17 cases, the energy of an atom's whole removal from one flat face in r²SCAN+rVV10 put 28 of 38 like pairs (74%) in the measured order, where the mark was 75% and chance gives 50%. Those cases rest on seven slabs, and no other ligand or sort of surface was tested. With two or more ligands on the atom, one search alone can miss a far lower form. "], "members": [{"member": "Br", "note": "[Mg with 2 Br] → [vacancy] + MgBr₂. By a learned potential, the surface with 2 Br on its Mg atom and 2 F fewer is metastable by about 0.6 eV. In r²SCAN+rVV10 the vacancy can heal by 1.0 eV.", "r²SCAN+rVV10": 4.32, "HSE06-D3(BJ)": 4.29, "rev-vdW-DF2": 3.53, "RPBE": 1.95, "ωB97M-V": 4.17}, {"member": "CF₃COO", "note": "[Mg with 2 CF₃COO] → [vacancy] + Mg(CF₃COO)₂. By a learned potential, the surface with 2 CF₃COO on its Mg atom and 2 F fewer is metastable by about 0.7 eV. In r²SCAN+rVV10 the vacancy can heal by 1.0 eV.", "r²SCAN+rVV10": 5.51, "HSE06-D3(BJ)": 5.26, "rev-vdW-DF2": 4.75, "RPBE": 2.99, "ωB97M-V": 5.41}, {"member": "CH₃", "note": "[Mg with 2 CH₃] → [vacancy] + Mg(CH₃)₂. With 2 CH₃, a form with a ligand on a neighbouring atom may lie lower. In r²SCAN+rVV10 the vacancy can heal by 1.0 eV.", "r²SCAN+rVV10": 3.26, "HSE06-D3(BJ)": 3.04, "rev-vdW-DF2": 2.51, "RPBE": 1.08, "ωB97M-V": 3.04}, {"member": "CH₃COO", "note": "[Mg with 2 CH₃COO] → [vacancy] + Mg(CH₃COO)₂. By a learned potential, the surface with 2 CH₃COO on its Mg atom and 2 F fewer is metastable by about 0.5 eV. In r²SCAN+rVV10 the vacancy can heal by 1.0 eV.", "r²SCAN+rVV10": 5.64, "HSE06-D3(BJ)": 5.36, "rev-vdW-DF2": 4.8, "RPBE": 2.72, "ωB97M-V": 5.53}, {"member": "Cl", "note": "[Mg with 2 Cl] → [vacancy] + MgCl₂. By a learned potential, the surface with 2 Cl on its Mg atom and 2 F fewer is metastable by about 0.5 eV. In r²SCAN+rVV10 the vacancy can heal by 1.0 eV.", "r²SCAN+rVV10": 4.67, "HSE06-D3(BJ)": 4.56, "rev-vdW-DF2": 3.9, "RPBE": 2.41, "ωB97M-V": 4.49}, {"member": "C₂H₅", "note": "[Mg with 2 C₂H₅] → [vacancy] + Mg(C₂H₅)₂. With 2 C₂H₅, a form with a ligand on a neighbouring atom may lie lower. In r²SCAN+rVV10 the vacancy can heal by 1.0 eV.", "r²SCAN+rVV10": 3.35, "HSE06-D3(BJ)": 3.13, "rev-vdW-DF2": 2.49, "RPBE": 0.69, "ωB97M-V": 3.08}, {"member": "H", "note": "[Mg with 2 H] → [vacancy] + MgH₂. By a learned potential, the surface with 2 H on its Mg atom and 2 F fewer is metastable by about 0.3 eV. In r²SCAN+rVV10 the vacancy can heal by 1.0 eV.", "r²SCAN+rVV10": 4.47, "HSE06-D3(BJ)": 4.39, "rev-vdW-DF2": 3.89, "RPBE": 3.21, "ωB97M-V": 4.24}, {"member": "HCOO", "note": "[Mg with 2 HCOO] → [vacancy] + Mg(HCOO)₂. By a learned potential, the surface with 2 HCOO on its Mg atom and 2 F fewer is metastable by about 0.5 eV. In r²SCAN+rVV10 the vacancy can heal by 1.0 eV.", "r²SCAN+rVV10": 5.5, "HSE06-D3(BJ)": 5.21, "rev-vdW-DF2": 4.66, "RPBE": 2.81, "ωB97M-V": 5.37}, {"member": "I", "note": "[Mg with 2 I] → [vacancy] + MgI₂. With 2 I, a ligand is mainly bonded to a neighbouring Mg atom. By a learned potential, the surface with 2 I on its Mg atom and 2 F fewer is metastable by about 0.8 eV. In r²SCAN+rVV10 the vacancy can heal by 1.0 eV.", "r²SCAN+rVV10": 3.83, "HSE06-D3(BJ)": 3.94, "rev-vdW-DF2": 3.05, "RPBE": 1.39, "ωB97M-V": 3.73}, {"member": "Me₂amd", "note": "[Mg with 2 Me₂amd] → [vacancy] + Mg(Me₂amd)₂. By a learned potential, the surface with 2 Me₂amd on its Mg atom and 2 F fewer is metastable by about 1.4 eV. In r²SCAN+rVV10 the vacancy can heal by 1.0 eV. Its own record lists a doubt.", "r²SCAN+rVV10": 4.14, "HSE06-D3(BJ)": 3.92, "rev-vdW-DF2": 3.38, "RPBE": 0.54, "ωB97M-V": 4.12}, {"member": "NH₂", "note": "[Mg with 2 NH₂] → [vacancy] + Mg(NH₂)₂. By a learned potential, the surface with 2 NH₂ on its Mg atom and 2 F fewer is metastable by about 0.3 eV. In r²SCAN+rVV10 the vacancy can heal by 1.0 eV.", "r²SCAN+rVV10": 5.22, "HSE06-D3(BJ)": 5.02, "rev-vdW-DF2": 4.48, "RPBE": 3.13, "ωB97M-V": 5.0}, {"member": "NMe₂", "note": "[Mg with 2 NMe₂] → [vacancy] + Mg(NMe₂)₂. With 2 NMe₂, the Mg atom has moved 3.4 Å from its site, and is already partly removed. By a learned potential, the surface with 2 NMe₂ on its Mg atom and 2 F fewer is metastable by about 0.8 eV. In r²SCAN+rVV10 the vacancy can heal by 1.0 eV.", "r²SCAN+rVV10": 4.0, "HSE06-D3(BJ)": 3.91, "rev-vdW-DF2": 3.37, "RPBE": 1.7, "ωB97M-V": 3.87}, {"member": "OCH₃", "note": "[Mg with 2 OCH₃] → [vacancy] + Mg(OCH₃)₂. In r²SCAN+rVV10 the vacancy can heal by 1.0 eV.", "r²SCAN+rVV10": 6.2, "HSE06-D3(BJ)": 6.02, "rev-vdW-DF2": 5.47, "RPBE": 3.84, "ωB97M-V": 6.03}, {"member": "OH", "note": "[Mg with 2 OH] → [vacancy] + Mg(OH)₂. In r²SCAN+rVV10 the vacancy can heal by 1.0 eV.", "r²SCAN+rVV10": 6.37, "HSE06-D3(BJ)": 6.19, "rev-vdW-DF2": 5.64, "RPBE": 4.44, "ωB97M-V": 6.16}, {"member": "OiPr", "note": "[Mg with 2 OiPr] → [vacancy] + Mg(OiPr)₂. By a learned potential, the surface with 2 OiPr on its Mg atom and 2 F fewer is metastable by about 0.8 eV. In r²SCAN+rVV10 the vacancy can heal by 1.0 eV.", "r²SCAN+rVV10": 5.97, "HSE06-D3(BJ)": 5.8, "rev-vdW-DF2": 5.13, "RPBE": 2.78, "ωB97M-V": 5.82}, {"member": "SCH₃", "note": "[Mg with 2 SCH₃] → [vacancy] + Mg(SCH₃)₂. By a learned potential, the surface with 2 SCH₃ on its Mg atom and 2 F fewer is metastable by about 0.2 eV. In r²SCAN+rVV10 the vacancy can heal by 1.0 eV.", "r²SCAN+rVV10": 4.85, "HSE06-D3(BJ)": 4.85, "rev-vdW-DF2": 4.02, "RPBE": 2.19, "ωB97M-V": 4.65}, {"member": "acac", "note": "[Mg with 2 acac] → [vacancy] + Mg(acac)₂. By a learned potential, the surface with 2 acac on its Mg atom and 2 F fewer is metastable by about 1.1 eV. In r²SCAN+rVV10 the vacancy can heal by 1.0 eV.", "r²SCAN+rVV10": 4.75, "HSE06-D3(BJ)": 4.55, "rev-vdW-DF2": 4.0, "RPBE": 1.42, "ωB97M-V": 4.68}, {"member": "acnac", "note": "No reliable value was found."}, {"member": "dmae", "note": "[Mg with 2 dmae] → [vacancy] + Mg(dmae)₂. By a learned potential, the surface with 2 dmae on its Mg atom and 2 F fewer is metastable by about 0.7 eV. In r²SCAN+rVV10 the vacancy can heal by 1.0 eV.", "r²SCAN+rVV10": 6.42, "HSE06-D3(BJ)": 6.26, "rev-vdW-DF2": 5.49, "RPBE": 2.61, "ωB97M-V": 6.37}, {"member": "hfac", "note": "[Mg with 2 hfac] → [vacancy] + Mg(hfac)₂. By a learned potential, the surface with 2 hfac on its Mg atom and 2 F fewer is metastable by about 1.1 eV. In r²SCAN+rVV10 the vacancy can heal by 1.0 eV.", "r²SCAN+rVV10": 4.53, "HSE06-D3(BJ)": 3.98, "rev-vdW-DF2": 3.47, "RPBE": 0.32, "ωB97M-V": 4.32}, {"member": "tfac", "note": "No reliable value was found."}], "agreement": {"margin": 0.03, "all methods but RPBE": {"on_each_member's_sign": {"agree": 19, "disagree": 0}, "on_each_pair's_order": {"agree": 159, "disagree": 3, "too_close_to_tell": 9}}, "all methods": {"on_each_member's_sign": {"agree": 19, "disagree": 0}, "on_each_pair's_order": {"agree": 127, "disagree": 39, "too_close_to_tell": 5}}, "HSE06-D3(BJ) against r²SCAN+rVV10": {"on_each_member's_sign": {"agree": 19, "disagree": 0}, "on_each_pair's_order": {"agree": 164, "disagree": 2, "too_close_to_tell": 5}, "mean_difference": -0.175, "mean_absolute_difference_as_percent_of_the_mean_size": 3.8, "mean_absolute_difference_in_changes_between_members_as_percent_of_their_mean_size": 12.6}, "rev-vdW-DF2 against r²SCAN+rVV10": {"on_each_member's_sign": {"agree": 19, "disagree": 0}, "on_each_pair's_order": {"agree": 162, "disagree": 3, "too_close_to_tell": 6}, "mean_difference": -0.788, "mean_absolute_difference_as_percent_of_the_mean_size": 16.1, "mean_absolute_difference_in_changes_between_members_as_percent_of_their_mean_size": 9.7}, "ωB97M-V against r²SCAN+rVV10": {"on_each_member's_sign": {"agree": 19, "disagree": 0}, "on_each_pair's_order": {"agree": 169, "disagree": 0, "too_close_to_tell": 2}, "mean_difference": -0.154, "mean_absolute_difference_as_percent_of_the_mean_size": 3.1, "mean_absolute_difference_in_changes_between_members_as_percent_of_their_mean_size": 6.9}, "RPBE against r²SCAN+rVV10": {"on_each_member's_sign": {"agree": 19, "disagree": 0}, "on_each_pair's_order": {"agree": 129, "disagree": 39, "too_close_to_tell": 3}, "mean_difference": -2.67, "mean_absolute_difference_as_percent_of_the_mean_size": 54.6, "mean_absolute_difference_in_changes_between_members_as_percent_of_their_mean_size": 69.4}}}, {"quantity": "the energy of the whole removal from this site, in eV", "methods_and_checks": ["A model of a step in thermal atomic layer etching. Materials and reagents are varied systematically, so this pair needn't be a known or workable etch. Each value is the energy of its equation's right side less the left, so a large positive one is a very unfavourable step. What isn't in square brackets is a gas. Each gas is the one written molecule, though some would condense or form dimers, as those of Al and Ga do strongly. Plane-wave PAW DFT, with no zero-point terms. Learned potentials proposed the structures, r²SCAN+rVV10 converged them, and any other method is a single point on those. RPBE has no dispersion term, so can put a state that dispersion binds, as it does a large adsorbed molecule, far too high. This sort missed our check against the temperatures at which chlorosilanes and TiCl₄ begin to etch fluoride powders, which tests only an order. Over 17 cases, the energy of an atom's whole removal from one flat face in r²SCAN+rVV10 put 28 of 38 like pairs (74%) in the measured order, where the mark was 75% and chance gives 50%. Those cases rest on seven slabs, and no other ligand or sort of surface was tested. With two or more ligands on the atom, one search alone can miss a far lower form. "], "members": [{"member": "Br", "note": "[surface] + 2 HBr → [vacancy] + MgBr₂ + 2 HF. In r²SCAN+rVV10 the vacancy can heal by 1.0 eV.", "r²SCAN+rVV10": 5.6, "HSE06-D3(BJ)": 5.2, "rev-vdW-DF2": 4.99, "RPBE": 3.85, "ωB97M-V": 5.35}, {"member": "CF₃COO", "note": "[surface] + 2 CF₃COOH → [vacancy] + Mg(CF₃COO)₂ + 2 HF. In r²SCAN+rVV10 the vacancy can heal by 1.0 eV.", "r²SCAN+rVV10": 5.26, "HSE06-D3(BJ)": 5.0, "rev-vdW-DF2": 4.64, "RPBE": 3.69, "ωB97M-V": 5.07}, {"member": "CH₃", "note": "[surface] + 2 CH₄ → [vacancy] + Mg(CH₃)₂ + 2 HF. In r²SCAN+rVV10 the vacancy can heal by 1.0 eV.", "r²SCAN+rVV10": 10.48, "HSE06-D3(BJ)": 9.97, "rev-vdW-DF2": 9.55, "RPBE": 8.42, "ωB97M-V": 10.07}, {"member": "CH₃COO", "note": "[surface] + 2 CH₃COOH → [vacancy] + Mg(CH₃COO)₂ + 2 HF. In r²SCAN+rVV10 the vacancy can heal by 1.0 eV.", "r²SCAN+rVV10": 5.27, "HSE06-D3(BJ)": 5.0, "rev-vdW-DF2": 4.66, "RPBE": 3.73, "ωB97M-V": 5.06}, {"member": "Cl", "note": "[surface] + 2 HCl → [vacancy] + MgCl₂ + 2 HF. In r²SCAN+rVV10 the vacancy can heal by 1.0 eV.", "r²SCAN+rVV10": 5.79, "HSE06-D3(BJ)": 5.43, "rev-vdW-DF2": 5.15, "RPBE": 4.03, "ωB97M-V": 5.54}, {"member": "C₂H₅", "note": "[surface] + 2 C₂H₆ → [vacancy] + Mg(C₂H₅)₂ + 2 HF. In r²SCAN+rVV10 the vacancy can heal by 1.0 eV.", "r²SCAN+rVV10": 10.83, "HSE06-D3(BJ)": 10.3, "rev-vdW-DF2": 9.86, "RPBE": 8.76, "ωB97M-V": 10.43}, {"member": "H", "note": "[surface] + 2 H₂ → [vacancy] + MgH₂ + 2 HF. In r²SCAN+rVV10 the vacancy can heal by 1.0 eV.", "r²SCAN+rVV10": 9.69, "HSE06-D3(BJ)": 9.11, "rev-vdW-DF2": 8.79, "RPBE": 7.62, "ωB97M-V": 9.22}, {"member": "HCOO", "note": "[surface] + 2 HCOOH → [vacancy] + Mg(HCOO)₂ + 2 HF. In r²SCAN+rVV10 the vacancy can heal by 1.0 eV.", "r²SCAN+rVV10": 5.31, "HSE06-D3(BJ)": 5.05, "rev-vdW-DF2": 4.7, "RPBE": 3.76, "ωB97M-V": 5.11}, {"member": "I", "note": "[surface] + 2 HI → [vacancy] + MgI₂ + 2 HF. In r²SCAN+rVV10 the vacancy can heal by 1.0 eV.", "r²SCAN+rVV10": 5.65, "HSE06-D3(BJ)": 5.19, "rev-vdW-DF2": 5.06, "RPBE": 3.89, "ωB97M-V": 5.4}, {"member": "Me₂amd", "note": "[surface] + 2 H(Me₂amd) → [vacancy] + Mg(Me₂amd)₂ + 2 HF. In r²SCAN+rVV10 the vacancy can heal by 1.0 eV. Its own record lists a doubt.", "r²SCAN+rVV10": 6.37, "HSE06-D3(BJ)": 6.03, "rev-vdW-DF2": 5.71, "RPBE": 4.81, "ωB97M-V": 6.18}, {"member": "NH₂", "note": "[surface] + 2 NH₃ → [vacancy] + Mg(NH₂)₂ + 2 HF. In r²SCAN+rVV10 the vacancy can heal by 1.0 eV.", "r²SCAN+rVV10": 8.88, "HSE06-D3(BJ)": 8.51, "rev-vdW-DF2": 8.04, "RPBE": 7.0, "ωB97M-V": 8.54}, {"member": "NMe₂", "note": "[surface] + 2 HNMe₂ → [vacancy] + Mg(NMe₂)₂ + 2 HF. In r²SCAN+rVV10 the vacancy can heal by 1.0 eV.", "r²SCAN+rVV10": 9.12, "HSE06-D3(BJ)": 8.73, "rev-vdW-DF2": 8.24, "RPBE": 7.26, "ωB97M-V": 8.83}, {"member": "OCH₃", "note": "[surface] + 2 CH₃OH → [vacancy] + Mg(OCH₃)₂ + 2 HF. In r²SCAN+rVV10 the vacancy can heal by 1.0 eV.", "r²SCAN+rVV10": 7.56, "HSE06-D3(BJ)": 7.25, "rev-vdW-DF2": 6.78, "RPBE": 5.81, "ωB97M-V": 7.29}, {"member": "OH", "note": "[surface] + 2 H₂O → [vacancy] + Mg(OH)₂ + 2 HF. In r²SCAN+rVV10 the vacancy can heal by 1.0 eV.", "r²SCAN+rVV10": 7.56, "HSE06-D3(BJ)": 7.28, "rev-vdW-DF2": 6.78, "RPBE": 5.78, "ωB97M-V": 7.27}, {"member": "OiPr", "note": "[surface] + 2 iPrOH → [vacancy] + Mg(OiPr)₂ + 2 HF. In r²SCAN+rVV10 the vacancy can heal by 1.0 eV.", "r²SCAN+rVV10": 7.54, "HSE06-D3(BJ)": 7.22, "rev-vdW-DF2": 6.75, "RPBE": 5.81, "ωB97M-V": 7.27}, {"member": "SCH₃", "note": "[surface] + 2 CH₃SH → [vacancy] + Mg(SCH₃)₂ + 2 HF. In r²SCAN+rVV10 the vacancy can heal by 1.0 eV.", "r²SCAN+rVV10": 7.63, "HSE06-D3(BJ)": 7.16, "rev-vdW-DF2": 6.86, "RPBE": 5.73, "ωB97M-V": 7.37}, {"member": "acac", "note": "[surface] + 2 Hacac → [vacancy] + Mg(acac)₂ + 2 HF. In r²SCAN+rVV10 the vacancy can heal by 1.0 eV.", "r²SCAN+rVV10": 4.62, "HSE06-D3(BJ)": 4.32, "rev-vdW-DF2": 4.08, "RPBE": 3.16, "ωB97M-V": 4.32}, {"member": "acnac", "note": "[surface] + 2 Hacnac → [vacancy] + Mg(acnac)₂ + 2 HF. In r²SCAN+rVV10 the vacancy can heal by 1.0 eV.", "r²SCAN+rVV10": 5.24, "HSE06-D3(BJ)": 4.94, "rev-vdW-DF2": 4.68, "RPBE": 3.79, "ωB97M-V": 4.99}, {"member": "dmae", "note": "[surface] + 2 Hdmae → [vacancy] + Mg(dmae)₂ + 2 HF. In r²SCAN+rVV10 the vacancy can heal by 1.0 eV.", "r²SCAN+rVV10": 6.04, "HSE06-D3(BJ)": 5.77, "rev-vdW-DF2": 5.4, "RPBE": 4.74, "ωB97M-V": 5.83}, {"member": "hfac", "note": "[surface] + 2 Hhfac → [vacancy] + Mg(hfac)₂ + 2 HF. In r²SCAN+rVV10 the vacancy can heal by 1.0 eV.", "r²SCAN+rVV10": 4.31, "HSE06-D3(BJ)": 4.04, "rev-vdW-DF2": 3.79, "RPBE": 2.89, "ωB97M-V": 4.08}, {"member": "tfac", "note": "[surface] + 2 Htfac → [vacancy] + Mg(tfac)₂ + 2 HF. In r²SCAN+rVV10 the vacancy can heal by 1.0 eV.", "r²SCAN+rVV10": 4.51, "HSE06-D3(BJ)": 4.21, "rev-vdW-DF2": 3.98, "RPBE": 3.08, "ωB97M-V": 4.21}], "agreement": {"margin": 0.03, "all methods but RPBE": {"on_each_member's_sign": {"agree": 21, "disagree": 0}, "on_each_pair's_order": {"agree": 199, "disagree": 4, "too_close_to_tell": 7}}, "all methods": {"on_each_member's_sign": {"agree": 21, "disagree": 0}, "on_each_pair's_order": {"agree": 198, "disagree": 5, "too_close_to_tell": 7}}, "HSE06-D3(BJ) against r²SCAN+rVV10": {"on_each_member's_sign": {"agree": 21, "disagree": 0}, "on_each_pair's_order": {"agree": 200, "disagree": 3, "too_close_to_tell": 7}, "mean_difference": -0.36, "mean_absolute_difference_as_percent_of_the_mean_size": 5.3, "mean_absolute_difference_in_changes_between_members_as_percent_of_their_mean_size": 4.8}, "rev-vdW-DF2 against r²SCAN+rVV10": {"on_each_member's_sign": {"agree": 21, "disagree": 0}, "on_each_pair's_order": {"agree": 203, "disagree": 0, "too_close_to_tell": 7}, "mean_difference": -0.703, "mean_absolute_difference_as_percent_of_the_mean_size": 10.3, "mean_absolute_difference_in_changes_between_members_as_percent_of_their_mean_size": 7.2}, "ωB97M-V against r²SCAN+rVV10": {"on_each_member's_sign": {"agree": 21, "disagree": 0}, "on_each_pair's_order": {"agree": 204, "disagree": 0, "too_close_to_tell": 6}, "mean_difference": -0.278, "mean_absolute_difference_as_percent_of_the_mean_size": 4.1, "mean_absolute_difference_in_changes_between_members_as_percent_of_their_mean_size": 3.6}, "RPBE against r²SCAN+rVV10": {"on_each_member's_sign": {"agree": 21, "disagree": 0}, "on_each_pair's_order": {"agree": 199, "disagree": 3, "too_close_to_tell": 8}, "mean_difference": -1.7, "mean_absolute_difference_as_percent_of_the_mean_size": 24.9, "mean_absolute_difference_in_changes_between_members_as_percent_of_their_mean_size": 11.6}}}, {"quantity": "the energy of the whole removal from the bulk crystal, in eV", "methods_and_checks": ["A model of a step in thermal atomic layer etching. Materials and reagents are varied systematically, so this pair needn't be a known or workable etch. Each value is the energy of its equation's right side less the left, so a large positive one is a very unfavourable step. What isn't in square brackets is a gas. Each gas is the one written molecule, though some would condense or form dimers, as those of Al and Ga do strongly. Plane-wave PAW DFT, with no zero-point terms. Learned potentials proposed the structures, r²SCAN+rVV10 converged them, and any other method is a single point on those. RPBE has no dispersion term, so can put a state that dispersion binds, as it does a large adsorbed molecule, far too high. This sort missed our check against the temperatures at which chlorosilanes and TiCl₄ begin to etch fluoride powders, which tests only an order. Over 17 cases, the energy of an atom's whole removal from one flat face in r²SCAN+rVV10 put 28 of 38 like pairs (74%) in the measured order, where the mark was 75% and chance gives 50%. Those cases rest on seven slabs, and no other ligand or sort of surface was tested. With two or more ligands on the atom, one search alone can miss a far lower form. "], "members": [{"member": "Br", "note": "[Mg's share of the crystal] + 2 HBr → MgBr₂ + 2 HF.", "r²SCAN+rVV10": 3.77, "HSE06-D3(BJ)": 3.49, "rev-vdW-DF2": 3.39, "RPBE": 2.52, "ωB97M-V": 3.58}, {"member": "CF₃COO", "note": "[Mg's share of the crystal] + 2 CF₃COOH → Mg(CF₃COO)₂ + 2 HF.", "r²SCAN+rVV10": 3.43, "HSE06-D3(BJ)": 3.28, "rev-vdW-DF2": 3.04, "RPBE": 2.36, "ωB97M-V": 3.29}, {"member": "CH₃", "note": "[Mg's share of the crystal] + 2 CH₄ → Mg(CH₃)₂ + 2 HF.", "r²SCAN+rVV10": 8.64, "HSE06-D3(BJ)": 8.25, "rev-vdW-DF2": 7.94, "RPBE": 7.09, "ωB97M-V": 8.29}, {"member": "CH₃COO", "note": "[Mg's share of the crystal] + 2 CH₃COOH → Mg(CH₃COO)₂ + 2 HF.", "r²SCAN+rVV10": 3.44, "HSE06-D3(BJ)": 3.29, "rev-vdW-DF2": 3.05, "RPBE": 2.4, "ωB97M-V": 3.29}, {"member": "Cl", "note": "[Mg's share of the crystal] + 2 HCl → MgCl₂ + 2 HF.", "r²SCAN+rVV10": 3.96, "HSE06-D3(BJ)": 3.71, "rev-vdW-DF2": 3.54, "RPBE": 2.69, "ωB97M-V": 3.76}, {"member": "C₂H₅", "note": "[Mg's share of the crystal] + 2 C₂H₆ → Mg(C₂H₅)₂ + 2 HF.", "r²SCAN+rVV10": 9.0, "HSE06-D3(BJ)": 8.58, "rev-vdW-DF2": 8.25, "RPBE": 7.42, "ωB97M-V": 8.65}, {"member": "H", "note": "[Mg's share of the crystal] + 2 H₂ → MgH₂ + 2 HF.", "r²SCAN+rVV10": 7.86, "HSE06-D3(BJ)": 7.39, "rev-vdW-DF2": 7.18, "RPBE": 6.28, "ωB97M-V": 7.44}, {"member": "HCOO", "note": "[Mg's share of the crystal] + 2 HCOOH → Mg(HCOO)₂ + 2 HF.", "r²SCAN+rVV10": 3.48, "HSE06-D3(BJ)": 3.34, "rev-vdW-DF2": 3.1, "RPBE": 2.42, "ωB97M-V": 3.33}, {"member": "I", "note": "[Mg's share of the crystal] + 2 HI → MgI₂ + 2 HF.", "r²SCAN+rVV10": 3.81, "HSE06-D3(BJ)": 3.47, "rev-vdW-DF2": 3.46, "RPBE": 2.56, "ωB97M-V": 3.63}, {"member": "Me₂amd", "note": "[Mg's share of the crystal] + 2 H(Me₂amd) → Mg(Me₂amd)₂ + 2 HF. Its own record lists a doubt.", "r²SCAN+rVV10": 4.53, "HSE06-D3(BJ)": 4.31, "rev-vdW-DF2": 4.1, "RPBE": 3.48, "ωB97M-V": 4.41}, {"member": "NH₂", "note": "[Mg's share of the crystal] + 2 NH₃ → Mg(NH₂)₂ + 2 HF.", "r²SCAN+rVV10": 7.05, "HSE06-D3(BJ)": 6.79, "rev-vdW-DF2": 6.43, "RPBE": 5.67, "ωB97M-V": 6.76}, {"member": "NMe₂", "note": "[Mg's share of the crystal] + 2 HNMe₂ → Mg(NMe₂)₂ + 2 HF.", "r²SCAN+rVV10": 7.29, "HSE06-D3(BJ)": 7.01, "rev-vdW-DF2": 6.63, "RPBE": 5.92, "ωB97M-V": 7.06}, {"member": "OCH₃", "note": "[Mg's share of the crystal] + 2 CH₃OH → Mg(OCH₃)₂ + 2 HF.", "r²SCAN+rVV10": 5.72, "HSE06-D3(BJ)": 5.54, "rev-vdW-DF2": 5.17, "RPBE": 4.48, "ωB97M-V": 5.51}, {"member": "OH", "note": "[Mg's share of the crystal] + 2 H₂O → Mg(OH)₂ + 2 HF.", "r²SCAN+rVV10": 5.72, "HSE06-D3(BJ)": 5.56, "rev-vdW-DF2": 5.18, "RPBE": 4.45, "ωB97M-V": 5.5}, {"member": "OiPr", "note": "[Mg's share of the crystal] + 2 iPrOH → Mg(OiPr)₂ + 2 HF.", "r²SCAN+rVV10": 5.7, "HSE06-D3(BJ)": 5.5, "rev-vdW-DF2": 5.15, "RPBE": 4.48, "ωB97M-V": 5.49}, {"member": "SCH₃", "note": "[Mg's share of the crystal] + 2 CH₃SH → Mg(SCH₃)₂ + 2 HF.", "r²SCAN+rVV10": 5.79, "HSE06-D3(BJ)": 5.44, "rev-vdW-DF2": 5.25, "RPBE": 4.4, "ωB97M-V": 5.59}, {"member": "acac", "note": "[Mg's share of the crystal] + 2 Hacac → Mg(acac)₂ + 2 HF.", "r²SCAN+rVV10": 2.78, "HSE06-D3(BJ)": 2.6, "rev-vdW-DF2": 2.48, "RPBE": 1.83, "ωB97M-V": 2.54}, {"member": "acnac", "note": "[Mg's share of the crystal] + 2 Hacnac → Mg(acnac)₂ + 2 HF.", "r²SCAN+rVV10": 3.41, "HSE06-D3(BJ)": 3.22, "rev-vdW-DF2": 3.07, "RPBE": 2.45, "ωB97M-V": 3.22}, {"member": "dmae", "note": "[Mg's share of the crystal] + 2 Hdmae → Mg(dmae)₂ + 2 HF.", "r²SCAN+rVV10": 4.2, "HSE06-D3(BJ)": 4.06, "rev-vdW-DF2": 3.8, "RPBE": 3.41, "ωB97M-V": 4.06}, {"member": "hfac", "note": "[Mg's share of the crystal] + 2 Hhfac → Mg(hfac)₂ + 2 HF.", "r²SCAN+rVV10": 2.48, "HSE06-D3(BJ)": 2.32, "rev-vdW-DF2": 2.18, "RPBE": 1.55, "ωB97M-V": 2.3}, {"member": "tfac", "note": "[Mg's share of the crystal] + 2 Htfac → Mg(tfac)₂ + 2 HF.", "r²SCAN+rVV10": 2.68, "HSE06-D3(BJ)": 2.5, "rev-vdW-DF2": 2.38, "RPBE": 1.75, "ωB97M-V": 2.43}], "agreement": {"margin": 0.03, "all methods but RPBE": {"on_each_member's_sign": {"agree": 21, "disagree": 0}, "on_each_pair's_order": {"agree": 199, "disagree": 3, "too_close_to_tell": 8}}, "all methods": {"on_each_member's_sign": {"agree": 21, "disagree": 0}, "on_each_pair's_order": {"agree": 198, "disagree": 5, "too_close_to_tell": 7}}, "HSE06-D3(BJ) against r²SCAN+rVV10": {"on_each_member's_sign": {"agree": 21, "disagree": 0}, "on_each_pair's_order": {"agree": 200, "disagree": 3, "too_close_to_tell": 7}, "mean_difference": -0.242, "mean_absolute_difference_as_percent_of_the_mean_size": 4.9, "mean_absolute_difference_in_changes_between_members_as_percent_of_their_mean_size": 4.9}, "rev-vdW-DF2 against r²SCAN+rVV10": {"on_each_member's_sign": {"agree": 21, "disagree": 0}, "on_each_pair's_order": {"agree": 203, "disagree": 0, "too_close_to_tell": 7}, "mean_difference": -0.475, "mean_absolute_difference_as_percent_of_the_mean_size": 9.5, "mean_absolute_difference_in_changes_between_members_as_percent_of_their_mean_size": 7.2}, "ωB97M-V against r²SCAN+rVV10": {"on_each_member's_sign": {"agree": 21, "disagree": 0}, "on_each_pair's_order": {"agree": 204, "disagree": 0, "too_close_to_tell": 6}, "mean_difference": -0.22, "mean_absolute_difference_as_percent_of_the_mean_size": 4.4, "mean_absolute_difference_in_changes_between_members_as_percent_of_their_mean_size": 3.7}, "RPBE against r²SCAN+rVV10": {"on_each_member's_sign": {"agree": 21, "disagree": 0}, "on_each_pair's_order": {"agree": 199, "disagree": 3, "too_close_to_tell": 8}, "mean_difference": -1.2, "mean_absolute_difference_as_percent_of_the_mean_size": 24.0, "mean_absolute_difference_in_changes_between_members_as_percent_of_their_mean_size": 11.6}}}]}